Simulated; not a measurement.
{"formula": "C13H14MnNO3", "space_group": "C2", "property": "spin–orbit splittings at the band edges", "method": {"name": "r²SCAN with spin–orbit coupling", "program": "dft", "known_error": "In our tests on 11 semiconductors with no atom heavier than tellurium, r²SCAN's split-off energies were typically 5% under the measured ones (in Carrier and Wei, arXiv:cond-mat/0403409), while its gaps are usually too narrow, and its spin splittings have had only one test against measurement (Sakano et al., arXiv:1205.3005)."}, "notes": ["The bands, and so the gap, were made self-consistent with spin–orbit coupling, with no atom moved.", "Coordinates of k are in the reciprocal axes of the conventional cell.", "The remaining notes are on the crystal's structure and ground state.", "In a crystal of molecules, the gap in r²SCAN+rVV10 was typically 35 to 45% narrower than by G₀W₀ in our tests."], "values": {"r²SCAN_gap_without_the_coupling_eV": 3.61, "r²SCAN_gap_with_the_coupling_eV": 3.61, "valence_top_at": "zone-boundary point k = (0, 0, 0.5)", "conduction_bottom_at": "Γ", "valence_spin_splitting_meV": 0, "valence_spin_splitting_coefficient_α_eV_Å": "under 0.05", "conduction_spin_splitting_meV": 0, "conduction_spin_splitting_coefficient_α_eV_Å": "under 0.05"}, "structure": {"cell": {"a": 13.1, "b": 7.367, "c": 12.888, "beta": 111.41}, "sites": [["N", "4c", 0.1044, 0.0019, 0.3379], ["H", "4c", 0.0271, 0.5534, 0.1459], ["H", "4c", 0.0203, 0.3245, 0.3768], ["H", "4c", 0.0682, 0.7916, 0.5935], ["H", "4c", 0.0742, 0.2335, 0.239], ["H", "4c", 0.0957, 0.0349, 0.1755], ["H", "4c", 0.0942, 0.1301, 0.9095], ["H", "4c", 0.1131, 0.0573, 0.6819], ["H", "4c", 0.1105, 0.3296, 0.5187], ["H", "4c", 0.1624, 0.3602, 0.4108], ["H", "4c", 0.1694, 0.781, 0.2818], ["H", "4c", 0.1709, 0.7635, 0.4193], ["H", "4c", 0.1711, 0.4207, 0.8753], ["H", "4c", 0.2206, 0.1291, 0.8104], ["H", "4c", 0.2277, 0.5681, 0.7118], ["Mn", "4c", 0.1344, 0.7995, 0.8349], ["C", "4c", 0.0167, 0.7045, 0.2919], ["C", "4c", 0.0181, 0.5846, 0.801], ["C", "4c", 0.0555, 0.0885, 0.2298], ["C", "4c", 0.0671, 0.0681, 0.8274], ["C", "4c", 0.0671, 0.709, 0.6624], ["C", "4c", 0.1017, 0.2873, 0.435], ["C", "4c", 0.1222, 0.8068, 0.3349], ["C", "4c", 0.1215, 0.0855, 0.4371], ["C", "4c", 0.1231, 0.5148, 0.8127], ["C", "4c", 0.1297, 0.8132, 0.9686], ["C", "4c", 0.1412, 0.0649, 0.772], ["C", "4c", 0.1527, 0.5921, 0.7263], ["C", "4c", 0.2235, 0.3315, 0.1064], ["O", "4c", 0.1274, 0.8157, 0.0579], ["O", "4c", 0.1292, 0.3524, 0.0663], ["O", "4c", 0.1549, 0.0006, 0.5257]], "relaxed_in": "r²SCAN+rVV10", "starting_structure": "a measured one from the Crystallography Open Database"}, "ground_state": {"method": "r²SCAN+rVV10", "program": "dft", "energy_above_hull_meV_per_atom": 229, "magnetic_order": "none"}, "notes_on_the_results": {"notes": ["Without the coupling, neither edge is a threefold level that lies clear of the other bands, so no split-off energy is given.", "Spins at the valence edge: the band's two branches lie within 1 meV of each other. Near the zone-boundary point k = (0, 0, 0.5) they have no splitting that is linear in k, or one with a coefficient under 0.05 eV Å. The fit gives about 0.005, which is too small to be resolved here.", "Spins at the conduction edge: the band's two branches lie within 1 meV of each other. Near Γ they have no splitting that is linear in k, or one with a coefficient under 0.05 eV Å. The fit gives about 0.035, which is too small to be resolved here."]}, "run_times": {"this_property": ["r²SCAN single point, 2 runs (64 atoms): 12 s (18 k-points) and 49 s (64 k-points) on 16 vCPUs (Intel Xeon).", "r²SCAN single point with band energies, 2 runs (64 atoms, 18 k-points): 26 s (bands at 21 k-points) and 33 s (bands at 55 k-points) on 16 vCPUs (Intel Xeon).", "r²SCAN+SOC single point with band energies (64 atoms, 18 k-points, with a search for the band edges over many further k-points): 3.4 min on 16 vCPUs (Intel Xeon).", "Together these used 87 vCPU-minutes."]}}